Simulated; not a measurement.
{"step": "SiBrCl2* → SiCl2* + Br*", "face": "ScSi(010)", "about": "Part of a network of reactions for the thermal atomic layer deposition of ScSi on itself. The slab was cut from the crystal at rev-vdW-DF2's lattice (a = 3.975, b = 9.870, c = 3.658 Å), and is 7.6 Å thick, with its lowest 50% of atoms held and Sc and Si outermost. In rev-vdW-DF2 it had the lowest surface energy of 26 endings of 9 low-index faces that aren't polar, each in its smallest cell, at chemical potentials midway between those of the film's equilibria with its two neighbouring solids. In rev-vdW-DF2's tests of this slab with Cl, CO and an adatom, a finer k-mesh than the energies' moved an energy of adsorption by up to 0.01 eV (0.6%), a wider cell (where the site was the same) by 0.007 eV (0.3%), and more held layers by 0.02 eV (1.1%), where the percentages are of those energies' mean size. Its low work function can bring the program's warning of density in the vacuum, but 7.5 Å more vacuum moved the energies of HN(CH₃)₂, CH₃ and Br by at most 0.001 eV (0.1% of their binding).", "method": "Plane-wave PAW DFT in our DFT code. rev-vdW-DF2 made the structures and vibrations, from starts that learned potentials proposed, and r²SCAN+rVV10, optB88-vdW and RPBE are single points on those structures. optB88-vdW is close kin to rev-vdW-DF2, so their agreement shows little, and RPBE has no dispersion, so it binds large fragments too weakly. A star marks what is adsorbed. Each fragment is alone in its cell on a clean face, where a film that grows is crowded and rough. Energies are electronic, with no zero-point energy unless they say so. The slab is Sc32Si32, with its lowest 32 atoms held, in a cell of 1.16 nm² by 25 Å, with a dipole correction. Its k-mesh is 2×2 shifted for structures and 3×3 for energies, which are extrapolated from a Gaussian smearing of 0.2 eV. Each energy had a search for lower electronic states. rev-vdW-DF2's also tested for a magnet, and the other methods have spin only where it found one. Wavenumbers are with the slab held still, so by the reduced mass the stretch of a bond to one of its atoms is too low, by up to about half where that atom is much the lighter. Reactants and products are each at their lowest found, and apart, from runs that aren't among those timed here. Atoms count as bonded within 1.22 times the sum of their covalent radii plus 0.1 Å, and hollows of different stacking aren't told apart.", "search": "The learned potential PET-MAD began 18 scans and 40 guesses with the bonds half made, and refined the lowest, which it also tried at 24 other places. Another learned potential climbed from 32 copies of the lowest tops. DFT tried 2 of the lowest paths, and a lower one may exist. Moves between sites and conformers are taken to be faster than the step. One calculator jumped between all these structures, which is the likely cause of any warning on its trajectory's energy.", "known_errors": ["Against 15 barriers of small molecules on Ru, Rh, Ir and NiAl, derived from measurements (three are those of functionals that match molecular beams, one of them RPBE), the mean absolute error was 0.41 eV (46% of the mean size) in rev-vdW-DF2, 0.50 (55%) in r²SCAN+rVV10, 0.35 (39%) in optB88-vdW and 0.16 (18%) in RPBE. On average rev-vdW-DF2 put the 7 from the gas 0.56 eV (77%) too low, the 5 splittings on the surface 0.29 eV (31%) too low and the 3 recombinations 0.28 eV (22%) too high. In rev-vdW-DF2, 29 differences between them of over 0.2 eV (0.87 on average) were 58% off, and 86% had the right sign. So rev-vdW-DF2 missed our pass mark (0.2 eV and 25%, with differences under 50% off and 85% right in sign). RPBE met it. Trends between faces are barely tested. No measured case had a halogen, a precursor or a large ligand, or was on Mo or a silicide.", "A random 162 steps were searched again on PET-MAD alone, about three times as hard and from another seed. In rev-vdW-DF2 its top was over 0.1 eV lower (about 14% of a typical barrier) in 24, and that much higher in 11. Only 10 of the lower ones were converged saddles that lead to the products, and those were at most 0.5 eV lower.", "As a test of the program alone, VASP made r²SCAN+rVV10 single points on the same structures for 1099 steps of smaller fragments without spin. Its barriers differed from our DFT code's by a mean 0.004 eV (0.6% of their mean size), and by at most 0.03."], "outcome": "The top is a saddle that was converged on DFT's forces, with a negative curvature along its mode. DFT relaxations from its two sides gave the structures before and after it. Those could stop at 0.05 eV/Å, so either may be a shelf and no true minimum. The Si–Br distance is already 3.19 Å in the minimum before this saddle, which is past what counts as a bond. DFT also followed that first stretch, and its top lies 0.06 eV lower in rev-vdW-DF2, though that is no converged saddle.", "top_above_the_reactants_eV": {"rev-vdW-DF2": 0.09, "r²SCAN+rVV10": 0.09, "optB88-vdW": 0.05, "RPBE": 0.06, "range": "0.04 eV, of values near zero (0.04 eV without RPBE)"}, "reaction_energy_eV": {"rev-vdW-DF2": -1.26, "r²SCAN+rVV10": -1.29, "optB88-vdW": -1.29, "RPBE": -1.16, "range": "0.13 eV, 10% of their mean size (0.03 eV without RPBE)", "signs": "agree"}, "rates": {"about": "By transition-state theory, at kT/h over the highest in free energy of the top and the two sides, with no tunnelling, diffusion or count of equivalent paths. Where two fragments meet, a constant is per site, and is to be multiplied by both coverages. The adsorbate's atoms vibrate harmonically on a rigid slab, with imaginary modes and those under 50 cm⁻¹ raised to that, which understates the entropy of what is loosely bound.", "°C": [200, 300, 400], "forward": {"rev-vdW-DF2_zero_point_change_to_the_top_eV": 0.0, "rev-vdW-DF2_prefactor_over_the_top_at_300_°C_per_s": "2.6e+12", "log10_rate_constant_per_s": {"rev-vdW-DF2": [11.5, 11.6, 11.8], "r²SCAN+rVV10": [11.4, 11.6, 11.7], "optB88-vdW": [11.9, 12.0, 12.1], "RPBE": [11.8, 11.9, 12.0], "range": [0.5, 0.4, 0.4], "range_without_RPBE": [0.5, 0.4, 0.4]}}, "backward": {"rev-vdW-DF2_zero_point_change_to_the_top_eV": 0.01, "rev-vdW-DF2_prefactor_over_the_top_at_300_°C_per_s": "3.4e+12", "log10_rate_constant_per_s": {"rev-vdW-DF2": [-2.0, 0.6, 2.3], "r²SCAN+rVV10": [-2.3, 0.3, 2.1], "optB88-vdW": [-1.8, 0.7, 2.5], "RPBE": [-0.6, 1.6, 3.3], "range": [1.7, 1.3, 1.2], "range_without_RPBE": [0.5, 0.4, 0.4]}}}, "in_rev-vdW-DF2": {"apart": {"SiBrCl2*": "Cl to 1 Sc; Si to 1 Sc; Br to 2 Sc", "Br*": "Br to 2 Sc", "SiCl2*": "Cl to 2 Sc (×2); Si to 4 Sc and 1 Si"}, "along_the_path": {"before": {"eV_against_the_top_on_the_structures_mesh": -0.06, "parting_Si2–Br4_Å": 3.19, "bonded": "Cl to 1 Sc; Si to 1 Sc; Br to 2 Sc"}, "top": {"eV_against_the_top_on_the_structures_mesh": 0.0, "parting_Si2–Br4_Å": 3.9, "bonded": "Cl to 1 Sc; Si to 1 Sc; Br to 2 Sc"}, "after": {"eV_against_the_top_on_the_structures_mesh": -0.61, "parting_Si2–Br4_Å": 6.06, "bonded": "Cl to 2 Sc; Si to 2 Sc and 1 Si; Br to 2 Sc"}}, "at_the_top": {"bonds_to_the_slab_Å": {"Cl1–Sc(s)": [2.6], "Si2–Sc(s)": [2.64], "Br4–Sc(s)": [2.73, 2.79]}, "own_bonds_Å": {"Cl1–Si2": 2.23, "Si2–Cl3": 2.09}, "bader_charge_e": -1.3, "bader_charges_e": {"Cl1": -0.75, "Si2": 0.89, "Cl3": -0.73, "Br4": -0.71}, "work_function_eV": {"clean": 2.93, "with_it": 4.06}, "d_band_centre_of_the_bonded_atoms_when_clean_eV": 1.38, "largest_move_of_a_slab_atom_Å": 0.21, "wavenumbers_cm-1": "38i 38 60 62 73 75 104 138 158 200 348 490", "structure_Å": "Cl1 0.00 0.00 2.68; Si2 1.20 1.86 2.37; Cl3 0.81 2.79 4.21; Br4 -2.14 3.87 2.33; Sc(s) -0.33 -0.19 0.11; Sc(s) 2.18 2.50 0.01; Sc(s) -0.88 5.11 0.17; Sc(s) -3.19 2.60 0.16"}}, "run_times": ["a search for a fragment's poses with the learned potential PET-MAD (68 atoms): 362 s on 16 vCPUs (AMD EPYC).", "a search for a step's saddles with the learned potential PET-MAD (68 atoms): 948 s on 16 vCPUs (Intel Xeon).", "rev-vdW-DF2 search for a saddle and its ends in our DFT code, with the learned potential PET-MAD choosing the steps, 2 runs (68 atoms): 379 to 3,376 s each on 16 vCPUs (Intel Xeon).", "rev-vdW-DF2 relaxation of a slab in our DFT code (64 atoms): 66 s on 16 vCPUs (Intel Xeon).", "rev-vdW-DF2 single point on a slab in our DFT code, with a search for lower electronic states, 3 runs (64 to 68 atoms): 26 to 266 s each on 16 vCPUs (AMD EPYC, Intel Xeon).", "r²SCAN+rVV10 single point on a slab in our DFT code, with a search for lower electronic states, 2 runs (64 to 68 atoms): 99 to 109 s each on 16 vCPUs (AMD EPYC, Intel Xeon).", "optB88-vdW single point on a slab in our DFT code, with a search for lower electronic states, 2 runs (64 to 68 atoms): 34 to 38 s each on 16 vCPUs (AMD EPYC).", "RPBE single point on a slab in our DFT code, with a search for lower electronic states, 2 runs (64 to 68 atoms): 23 to 48 s each on 16 vCPUs (AMD EPYC, Intel Xeon).", "searches for saddles and their ends with a learned potential, and not DFT (68 atoms): 22 s on one shared H100.", "rev-vdW-DF2 force constants of an adsorbate by finite differences in our DFT code (68 atoms): 263 s on 16 vCPUs (Intel Xeon)."]}